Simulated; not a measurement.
{"formula": "Ba2ZnTeO6", "space_group": "R-3m", "property": "surface energy and band edges", "of": {"face": "(1 0 -1 1)", "termination": "half a plane of Te, with ZnO2 at 0.54 Å beneath it as cut"}, "method": {"name": "r²SCAN on a slab, with HSE06 for the band edges that are marked so", "program": "dft", "known_error": "In our tests on ten faces, ionisation energies were on average 0.4 eV off in HSE06 and 0.8 in r²SCAN, and up to 1.1 and 1.7 too low (MgO), and seven faces' affinities 0.3 and 0.4 eV off on average, and up to 0.9 and 1.2; the surface energy is untested."}, "notes": ["The band edges are the crystal's own, and leave out the face's states in the gap.", "The cut leaves half of one plane on each side, and a face that ends in a whole plane can have very different values.", "The cut breaks 17.6 Ba–O (2.92 to 3.18 Å), 10.6 Zn–O (2.01 to 2.24 Å) and 5.3 Te–O (1.93 Å) bonds per nm², for the two new faces together.", "The slab is bare and stoichiometric. A learned potential (PET-OMat) chose its cut and starting positions, from which r²SCAN relaxed it, with its middle held. A reconstruction may have been missed.", "The values leave out spin–orbit coupling.", "The remaining notes are on the crystal's structure and ground state.", "The gap in r²SCAN is typically 20 to 30% too narrow, by our tests."], "caution": "Some of these results are doubtful; see the notes after them.", "structure": {"cell": {"a": 5.835, "c": 28.715}, "sites": [["Ba", "6c", 0, 0, 0.1276], ["Ba", "6c", 0, 0, 0.2812], ["Zn", "6c", 0, 0, 0.4032], ["Te", "3a", 0, 0, 0], ["Te", "3b", 0, 0, 0.5], ["O", "18h", 0.1531, 0.8469, 0.4598], ["O", "18h", 0.1553, 0.8447, 0.0391]], "relaxed_in": "r²SCAN", "starting_structure": "a calculated one from the Materials Cloud three-dimensional crystals database, as copied in the data set Massive Atomic Diversity", "slab": {"atoms": 200, "thickness_A": 24.9, "surface_cell": {"a": 5.84, "b": 19.44, "gamma": 90.0}}}, "values": {"surface_energy_J_per_m2": 1.26, "ionisation_energy_eV": 5.5, "electron_affinity_eV": 2.73, "ionisation_energy_hse06_eV": 6.24, "electron_affinity_hse06_eV": 2.39, "gap_at_face_eV": 0.9, "filled_surface_states_above_valence_top_eV": 1.87, "tensile_surface_stress_averaged_over_directions_N_per_m": 0.3, "outer_atoms_move_out_from_slab_middle_A": {"Te": 0.46}}, "ground_state": {"method": "r²SCAN", "program": "dft", "energy_above_hull_meV_per_atom": 0, "magnetic_order": "none"}, "notes_on_the_results": {"notes": ["Relaxing forms new O–O bonds of 1.50 Å.", "It moves O atoms by up to 2.2 Å, so the values are of a face that has rearranged, and may no longer end as it was cut."]}, "run_times": {"this_property": ["The learned potential PET-OMat, first guess at the structure, which DFT may not use (20 atoms): 11 s on 4 vCPUs (AMD EPYC).", "The learned potential PET-OMat, screening and relaxations of candidate slabs, 3 runs (at most 128 atoms): from 3.0 min (1 face) to 16 min (14 faces) on 16 vCPUs, summing to 25 min.", "r²SCAN relaxation in a fixed cell, 6 runs (cell with vacuum): from 32 s (60 atoms, 6 k-points, 5 steps) to 5.8 min (200 atoms, 8 k-points, 7 steps) on 16 vCPUs, summing to 13 min.", "r²SCAN single point, 18 runs: from 10 s (40 atoms, 24 k-points) to 8.1 min (120 atoms, 60 k-points, cell with vacuum) on 16 vCPUs, summing to 33 min.", "r²SCAN single point, 2 runs (20 atoms): 11 s (48 k-points) and 11 s (40 k-points) on 4 vCPUs (AMD EPYC).", "r²SCAN single point with band energies, 3 runs (cell with vacuum): from 95 s (100 atoms, 8 k-points, bands at 18 k-points) to 7.7 min (200 atoms, 10 k-points, bands at 13 k-points) on 16 vCPUs (AMD EPYC), summing to 14 min.", "r²SCAN single point with band energies, 2 runs (20 atoms, bands at 1 k-point): 6 s (32 k-points) and 7 s (36 k-points) on 4 vCPUs.", "HSE06 single point (20 atoms, 32 k-points): 17 s on 16 vCPUs (AMD EPYC).", "HSE06 single point, 3 runs (cell with vacuum): from 97 s (60 atoms, 6 k-points) to 4.3 min (120 atoms, 3 k-points) on 16 vCPUs (AMD EPYC), summing to 8.1 min.", "Together these used 25 vCPU-hours.", "These runs were for 4 cuts of its faces together."]}}